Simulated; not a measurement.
{"formula": "BaAu3Sb", "space_group": "Cmcm", "property": "Mössbauer parameters", "of": {"nucleus": "121Sb"}, "method": {"name": "r²SCAN+rVV10", "program": "dft", "known_error": "In our tests its isomer shifts missed 16 measured ones by 0.5 mm/s on average, and its quadrupole couplings missed 83 measured ones of various elements, three of them Sb's, by 10% in the median."}, "notes": ["The parameters are for atoms at rest. Velocities are for the γ ray of 37.13 keV. The coupling is eQVzz, for the ground level's tabulated quadrupole moment Q of −543 mb (Stone, IAEA, INDC(NDS)-0833, 2021).", "The isomer shift is against InSb, from the density at the nucleus by a straight line that is fitted to the measured shifts of 16 sites. In our tests that line put InSb itself at +0.47 mm/s, and not at zero. How well it ranks similar crystals hasn't been tested.", "Spin–orbit coupling is left out, which can move the gradients at and beside Au and Sb. In our tests it moved some heavy elements' by next to nothing, and Bi's in Bi₂Se₃ by over half."], "values": {"sites": {"Sb": {"isomer_shift_mm_per_s": 0.14, "quadrupole_coupling_mm_per_s": 0.99, "Vzz_1e21_V_per_m2": -2.25, "asymmetry": 0.7, "Vzz_axis": "along a"}}}, "structure": {"cell": {"a": 6.661, "b": 10.768, "c": 6.988}, "sites": [["Ba", "4c", 0, 0.2467, 0.25], ["Au", "4c", 0, 0.6566, 0.25], ["Au", "8e", 0.2912, 0, 0], ["Sb", "4c", 0, 0.9005, 0.25]], "relaxed_in": "r²SCAN+rVV10", "starting_structure": "a calculated one from the Alexandria database"}, "ground_state": {"method": "r²SCAN+rVV10", "program": "dft", "energy_above_hull_meV_per_atom": 43, "magnetic_order": "none"}, "notes_on_the_results": {"notes": ["By Löwdin's projections, Sb's valence shell holds 1.68 s and 3.74 p electrons, of which the p orbital along the axis of Vzz holds 1.26 electrons, and the two across it 1.24 each on average. These counts move charge from anions to cations, so they compare only between sites with like neighbours, and to about 0.03 electron. In our tests an imbalance of under 0.2 electron followed the gradient poorly. In a few test crystals an s electron was worth about −19 mm/s of shift, and a p electron +1."]}, "run_times": {"this_property": ["r²SCAN+rVV10 single point with electric field gradients, 2 runs (10 atoms): 20 s (720 k-points) and 32 s (1,536 k-points) on 16 vCPUs (AMD EPYC).", "r²SCAN+rVV10 single point (10 atoms, 384 k-points): 17 s on 16 vCPUs (AMD EPYC).", "Together these used 18 vCPU-minutes."]}}